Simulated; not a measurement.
{"formula": "Cu2CdSnS4", "space_group": "I-42m", "property": "point defect", "of": {"defect": "interstitial H"}, "method": {"name": "r²SCAN supercell at one k-point, searched from several starting structures in PBEsol, corrected for its size, and set against HSE06's band edges, with the energies of the states that are stable or nearly so from a larger supercell of 128 atoms", "program": "VASP 6.6.1, with our DFT code for the band edges and the permittivity, and pydefect 0.10.1 for the correction", "known_error": "Hydrogen's levels were 0.07 eV from measured ones on average in eight semiconductors; formation energies were 0.5 eV off for Schottky and Frenkel pairs, nearly all in halides, and a like calculation of neutral oxygen vacancies was 0.8 eV off; those tests had no larger supercell."}, "notes": ["Charges from +1 to −1 were calculated, in a supercell of 48 atoms whose images lie 10.4 Å apart. There, at one mean-value k-point, away from Γ, VASP relaxed 17 defect structures with PBEsol, and then, with r²SCAN, the best at each charge that the defect held. A relaxation stops, often at its first step in the second functional, once it is predicted to gain under 4 meV more in the first or 8 meV in the second, and that gain is counted. One that runs out of steps may have up to 50 meV left. The size correction (after Kumagai and Oba) uses a static permittivity of 11.6 to 11.7 by axis, from our DFT code's perturbation theory with r²SCAN. That functional gives this crystal a direct gap of only 0.29 eV, so the permittivity is a rough one, from a coarse k-mesh that avoids the points of high symmetry.", "H₂ is taken as no richer than at 1000 K and 1 bar, and all else is at 0 K. Steam and hydrogen's other gaseous compounds are counted only as solids at 0 K, so in a crystal that hydrogen reduces easily the true formation energy is higher.", "Only its likeliest places were calculated, so a lower one may have been missed. Only the nearest neighbours are listed, so longer bonds may be left out.", "The remaining notes are on the crystal's structure and ground state.", "r²SCAN puts Cu's and Ag's filled d levels too high, so such a compound's gap is typically 0.6 to 1.1 eV too narrow, and can close."], "structure": {"cell": {"a": 5.582, "c": 10.882}, "sites": [["Cu", "4d", 0, 0.5, 0.25], ["Cd", "2a", 0, 0, 0], ["Sn", "2b", 0, 0, 0.5], ["S", "8i", 0.2416, 0.2416, 0.3603]], "relaxed_in": "r²SCAN", "starting_structure": "a calculated one from the Materials Project"}, "values": {"host_band_gap_eV": 1.06, "stable_charges": [1, 0], "transition_levels": [{"charges": "+1/0", "above_valence_band_eV": 1.05, "below_conduction_band_eV": 0.01, "kind": "shallow donor"}], "formation_energy_with_fermi_level_at_valence_band_top_eV": {"+1": 0.85, "0": 1.9, "-1": 3.04}, "formation_energy_with_fermi_level_in_mid_gap_eV": 1.38, "growth_for_these_energies": {"favours_the_defect": "most", "chemical_potentials_from_elements_at_0_K_eV": {"H": -0.71}, "in_equilibrium_with": ["H₂ gas at 1000 K and 1 bar"]}}, "ground_state": {"method": "r²SCAN", "program": "our DFT code", "energy_above_hull_meV_per_atom": 6, "magnetic_order": "none"}, "notes_on_the_results": {"notes": ["Aligned by the mean electrostatic potential, HSE06's valence-band top lies 0.64 eV below r²SCAN's, and its conduction-band bottom 0.13 eV above r²SCAN's, whose gap is 0.30 eV with the supercell's settings. These values leave out spin–orbit coupling, which narrows the ground state's gap by 0.03 eV. Unless it is said below, a deep level stays put while those edges move, so its depth changes by that edge's shift.", "With r²SCAN, VASP also relaxed the states that are stable or nearly so in a larger supercell, of 128 atoms whose images lie 15.6 Å apart, and corrected them likewise. That changed their energies by +0.01 eV at +1, −0.03 eV at 0 and +0.08 eV at −1. The results include those changes, while the structures and any other state's energy are the first cell's. Counting from the valence-band top, the first cell alone gave (+1/0) shallow, about 0.012 eV from the conduction-band bottom by a hydrogen-like model.", "The level (+1/0) is shallow: no deeper state of its electron was found by a search that began in PBEsol, and a hydrogen-like model with a calculated band mass of 0.12 free-electron masses binds it by roughly 0.012 eV. No negative state was found to be stable in the gap (though the crossing (+1/−1) lies only 0.03 eV inside the conduction band).", "At a charge of +1, it has 1 S at 1.39 Å.", "At a charge of −1 it or the atoms near it can rearrange, but the best such structure that was found misses being stable by 0.07 eV where it comes nearest: it has 1 S at 1.34 Å, and one S atom has moved 0.8 Å towards it."]}, "run_times": {"this_property": ["Our DFT code, HSE06 single point with band energies (8 atoms, 5×5×5 k-mesh, bands at 2 k-points): 56 s on 16 vCPUs (AMD EPYC).", "Our DFT code, r²SCAN single point with band energies (8 atoms, 147 k-points, bands at 4 k-points): 10 s on 4 vCPUs (AMD EPYC).", "Our DFT code, r²SCAN DFPT permittivity and Born charges with their ground state (8 atoms, 75 k-points): 9.0 min on 4 vCPUs (AMD EPYC).", "Our DFT code, r²SCAN DFPT Γ-point phonons with their ground state (8 atoms, 75 k-points): 8.0 min on 16 vCPUs (AMD EPYC).", "pydefect, finite-size charge corrections, 22 runs: 2 to 4 s each on 4 vCPUs (AMD EPYC), summing to 49 s.", "Its runs, timed or not, include those on the perfect crystal, and any on an element, but not those behind its hull of competing phases."]}}